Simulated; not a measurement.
{"formula": "Li4Sn3Se8", "space_group": "R-3m", "property": "Bader charges", "method": {"name": "r²SCAN, with Bader's analysis of the density", "program": "our DFT code", "known_error": "In our tests on over 100 crystals, our DFT code's and VASP's mean charges of an element differed by 0.01 e in the median, and by about 0.3 e at most, in perchlorates, where our DFT code's match a calculation with all the electrons."}, "notes": ["Sites are numbered by element in the order of the structure's list, and are given only where an element's atoms differ by 0.05 e or more.", "A Bader charge is not an oxidation state: in a salt it's usually smaller, and in an alloy it also counts how the atoms share the space.", "Our own script averages the atoms' charges, and gives any maximum of the density on a bond between two like atoms of a non-metal or metalloid to those atoms.", "The values leave out spin–orbit coupling."], "structure": {"cell": {"a": 7.771, "c": 20.272}, "sites": [["Li", "3a", 0, 0, 0], ["Li", "3b", 0, 0, 0.5], ["Li", "6c", 0, 0, 0.3683], ["Sn", "9d", 0.5, 0, 0.5], ["Se", "6c", 0, 0, 0.2432], ["Se", "18h", 0.1602, 0.8398, 0.0897]], "relaxed_in": "r²SCAN", "starting_structure": "a calculated one from the Alexandria database"}, "values": {"mean_charges_e": {"Li": 0.89, "Sn": 1.43, "Se": -0.98}, "charges_of_unlike_sites_e": {"Se1": -0.88, "Se2": -1.01}, "mean_basin_volumes_Å3": {"Li": 4.0, "Sn": 16.6, "Se": 36.0}}, "ground_state": {"method": "r²SCAN", "program": "our DFT code", "energy_above_hull_meV_per_atom": 36, "magnetic_order": "none"}, "notes_on_the_results": {"notes": ["The remaining notes are on the crystal's structure and ground state.", "At its size, the gap in r²SCAN is typically 20 to 40% too narrow, by our tests, and can be under half the real one."]}, "run_times": {"this_property": ["Our DFT code, r²SCAN single point with Bader charges (15 atoms, 5×5×5 k-mesh): 26 s on 4 vCPUs (Intel Xeon)."]}}